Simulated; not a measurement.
{"formula": "Mg3NbCo8", "space_group": "P3m1", "property": "plasma frequency and Fermi velocity", "method": {"name": "r²SCAN", "program": "The DFT code and BoltzTraP2 26.3.1", "known_error": "In our tests on 28 metals, its plasma frequencies missed the measured ones by 13% in the median and were mostly too high, most of all in the magnets Fe and FeSn, at 1.7 and 2.6 times the measured."}, "notes": ["BoltzTraP2 interpolated the bands from 419 irreducible k-points. The sums over the Fermi surface are at 300 K, without spin–orbit coupling. The plasma frequency is Drude's, unscreened. All electrons are taken to have one mean free path λ, which isn't calculated. Correlations that make electrons heavier are left out.", "These are the figures of the magnetic order that is given, and can change much with that order.", "The remaining notes are on the crystal's structure and ground state.", "r²SCAN puts the magnetic metals Cr, Fe and Co too low in energy beside many of their compounds, so one that has been made can seem unstable, most of all where that element is among its competing phases.", "r²SCAN can give a metal moments that are too large, or that the real one lacks, and can choose the wrong order."], "structure": {"cell": {"a": 4.805, "c": 7.821}, "sites": [["Mg", "1a", 0, 0, 0], ["Mg", "1a", 0, 0, 0.3738], ["Mg", "1b", "1/3", "2/3", 0.4903], ["Nb", "1b", "1/3", "2/3", 0.8666], ["Co", "1c", "2/3", "1/3", 0.4368], ["Co", "1c", "2/3", "1/3", 0.9321], ["Co", "3d", 0.4977, 0.5023, 0.1804], ["Co", "3d", 0.8368, 0.1632, 0.6863]], "relaxed_in": "r²SCAN", "starting_structure": "a calculated one from the Alexandria database"}, "values": {"plasma_frequency_eV": 3.15, "rms_fermi_velocity_1e5_m_per_s": 2.34, "resistivity_times_mean_free_path_1e-16_ohm_m2": 13.0, "lowest_plasma_frequency_eV": 3.07, "highest_plasma_frequency_eV": 3.31, "resistivity_times_mean_free_path_along_best_axis_1e-16_ohm_m2": 12.7, "resistivity_times_mean_free_path_along_worst_axis_1e-16_ohm_m2": 13.1, "spin_polarisation_of_current_percent": 9}, "ground_state": {"method": "r²SCAN", "program": "dft", "energy_above_hull_meV_per_atom": 15, "magnetic_order": "ferromagnetic"}, "notes_on_the_results": {"notes": ["The plasma frequency is 3.07 eV in the ab plane and 3.31 along c, with a root mean square of 3.15.", "The resistivity times λ is 13.1 × 10⁻¹⁶ Ω m² in the ab plane and 12.7 along c, with a harmonic mean of 13.0.", "The mean plasma frequency is 2.33 eV for the majority spin and 2.12 eV for the minority spin, which add in squares. In these sums the two spins have 0.26 and 0.65 states per eV and atom, with root-mean-square velocities of 3.26 and 1.86 × 10⁵ m/s. With one relaxation time, the current's spin polarisation is 9%, in favour of the majority spin."]}, "run_times": {"this_property": ["r²SCAN single point with band energies, 5 runs (12 atoms, 800 k-points, spin-polarised): from 35 s (bands at 69 k-points) to 80 s (bands at 320 k-points) on 16 vCPUs (AMD EPYC), summing to 5.3 min.", "BoltzTraP2, band interpolation and Boltzmann transport, 3 runs (12 atoms, 18 bands): from 7 s (69 irreducible k-points) to 7 s (419 irreducible k-points) on 4 vCPUs (AMD EPYC), summing to 21 s.", "Together these used 86 vCPU-minutes."]}}